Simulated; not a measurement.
{"formula": "Sm3Ir2Si2", "space_group": "Cmcm", "property": "plasma frequency and Fermi velocity", "method": {"name": "r²SCAN", "program": "Our DFT code and BoltzTraP2 26.3.1", "known_error": "In our tests on 28 metals, its plasma frequencies missed the measured ones by 13% in the median and were mostly too high, most of all in the magnets Fe and FeSn, at 1.7 and 2.6 times the measured."}, "notes": ["BoltzTraP2 interpolated the bands from 350 irreducible k-points. The sums over the Fermi surface are at 300 K, without spin–orbit coupling. The plasma frequency is Drude's, unscreened. All electrons are taken to have one mean free path λ, which isn't calculated. Correlations that make electrons heavier are left out.", "The remaining notes are on the crystal's structure and ground state.", "Sm is calculated as trivalent, with its 4f electrons held in the core, so their moment and levels are left out. Its PAW file is pslibrary's, regenerated with an added f projector that was set by agreement with VASP.", "The ground state's values with spin–orbit coupling are our DFT code's without it, plus the changes that VASP finds in r²SCAN, since our DFT code can't add it with our PAW files that hold 4f electrons in the core."], "structure": {"cell": {"a": 4.12, "b": 10.602, "c": 13.329}, "sites": [["Sm", "4c", 0, 0.02, 0.25], ["Sm", "8f", 0, 0.271, 0.6044], ["Ir", "4a", 0, 0, 0], ["Ir", "4c", 0, 0.3187, 0.25], ["Si", "8f", 0, 0.4408, 0.0879]], "relaxed_in": "r²SCAN", "starting_structure": "a measured one from the Crystallography Open Database"}, "values": {"plasma_frequency_eV": 2.66, "rms_fermi_velocity_1e5_m_per_s": 3.74, "resistivity_times_mean_free_path_1e-16_ohm_m2": 27.9, "lowest_plasma_frequency_eV": 1.83, "highest_plasma_frequency_eV": 3.34, "resistivity_times_mean_free_path_along_best_axis_1e-16_ohm_m2": 16.9, "resistivity_times_mean_free_path_along_worst_axis_1e-16_ohm_m2": 54.4}, "ground_state": {"method": "r²SCAN", "program": "our DFT code", "energy_above_hull_meV_per_atom": 0, "magnetic_order_without_4f_moments": "none"}, "notes_on_the_results": {"notes": ["The plasma frequency is 3.34 eV along a, 2.59 along c and 1.83 along b, with a root mean square of 2.66. On their own k-mesh, these sums have 0.40 states per eV and atom at the Fermi level.", "The resistivity times λ is 16.9 × 10⁻¹⁶ Ω m² along a, 33.5 along c and 54.4 along b, with a harmonic mean of 27.9."]}, "run_times": {"this_property": ["Our DFT code, r²SCAN single point with band energies, 5 runs (14 atoms, 160 k-points): from 12 s (bands at 60 k-points) to 28 s (bands at 350 k-points) on 16 vCPUs (AMD EPYC), summing to 1.8 min.", "BoltzTraP2, band interpolation and Boltzmann transport, 3 runs (14 atoms, 8 bands): from 3 s (60 irreducible k-points) to 4 s (350 irreducible k-points) on 4 vCPUs (Intel Xeon), summing to 10 s.", "Together these used 29 vCPU-minutes."]}}